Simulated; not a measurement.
{"formula": "Zr4CuAl", "space_group": "P4/mcc", "property": "orbital make-up of the electronic states", "method": {"name": "r²SCAN, with Löwdin's projections of the states", "program": "our DFT code", "known_error": "In our tests on 61 crystals, our DFT code and VASP agreed within 0.05 eV on a centre and 1 point on a share nine times in ten, but another choice of orbitals often changes a share by 10 to 60% of itself, and typically moves a centre by 0.1 eV, or by 0.3 for an early metal's d and 0.7 for a metal's p."}, "notes": ["Our DFT code projects the states on free atoms' orbitals, made orthogonal by Löwdin's method, and our own script averages over energy, so counts and shares are approximate.", "A shell's centre is the mean energy of the middle 80% of its filled states, over all its element's atoms, and its marks are the means around their 10% and 90% points. Its count includes its share of the bonds, so a formally empty shell has one too.", "Energies are from the Fermi level, and states are counted down to −12 eV, or −17 for Zr 4d and Al 3p. A shell may have gaps between its marks, so its centre is a mean and needn't be a level. Weight in a distant band can pull a mark far out, and the centre too.", "Densities of states are of both spins, and are converged to about 5%, except beside narrow peaks and in dips. Those at the Fermi level are averaged over about 0.1 eV, so beside a steep edge they take in its tail.", "The rest of the states lies in shells that aren't named, such as most elements' outer s, or in no orbital, as between the atoms. Most metals' empty p shells aren't projected on, so their neighbours' counts and shares take in part of that weight."], "caution": "The crystal's structure or ground state is in some doubt; see the notes after the results.", "structure": {"cell": {"a": 6.813, "c": 5.18}, "sites": [["Zr", "8m", 0.1498, 0.3413, 0], ["Cu", "2a", 0, 0, 0.25], ["Al", "2c", 0.5, 0.5, 0.25]], "relaxed_in": "r²SCAN", "starting_structure": "a calculated one from the Alexandria database"}, "values": {"filled_shells": {"Zr 4d": {"electrons_per_atom": 3.1, "centre_eV": -1.21, "lower_mark_eV": -3.5, "upper_mark_eV": -0.2}, "Cu 3d": {"electrons_per_atom": 9.6, "centre_eV": -3.5, "lower_mark_eV": -4.0, "upper_mark_eV": -2.6}, "Al 3p": {"electrons_per_atom": 2.4, "centre_eV": -2.16, "lower_mark_eV": -5.1, "upper_mark_eV": -0.4}}, "states_at_the_fermi_level_per_eV_per_atom": 1.26, "mean_states_per_eV_per_atom_in_ranges_from_the_fermi_level": {"−1.5 to 0 eV": 1.22, "−0.3 to 0 eV": 1.37, "0 to 0.3 eV": 1.03, "0 to 1.5 eV": 0.78}, "shares_at_the_fermi_level_percent": {"Zr 4d": 77, "Al 3p": 6, "Cu 3d": 2, "the rest": 15}, "states_at_the_fermi_level_per_eV_per_atom_of_its_element": {"Zr 4d": 1.45, "Cu 3d": 0.17, "Al 3p": 0.44}}, "ground_state": {"method": "r²SCAN", "program": "our DFT code", "energy_above_hull_meV_per_atom": 51, "magnetic_order": "ferromagnetic", "kind_of_order_is_decided_in_this_method": false}, "notes_on_the_results": {"notes": ["Within 1.5 eV of the Fermi level the density of states, per eV and atom and averaged over about 0.1 eV, is highest (1.62) at −0.90 eV. It stays above half of that from −1.18 to +0.28 eV. Within 1.5 eV of the Fermi level it is lowest (0.54) at −1.30 eV.", "The remaining notes are on the crystal's structure and ground state.", "Another structure of this formula, one from Alexandria in space group I422, lies 23 meV per atom below the crystal.", "The magnetic order is undecided, since the lowest states are too close to rank with confidence. DFT often gives a metal weak moments that the real one lacks, so this one's may not be real."]}, "run_times": {"this_property": ["Our DFT code, r²SCAN single point with density of states (12 atoms, 175 k-points, 1,300-point k-mesh for the density of states, spin-polarised): 76 s on 16 vCPUs (Intel Xeon)."]}}